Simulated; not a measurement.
{"formula": "CsMnP", "space_group": "P4/nmm", "property": "lattice thermal conductivity", "of": {"temperature_K": 600}, "method": {"name": "the phonons' Boltzmann equation with three-phonon, four-phonon and isotope scattering but none by spins, and wave-like tunnelling between branches, on forces from r²SCAN+rVV10", "program": "The DFT code, phono3py 4.13 and FourPhonon 1.3, with our own scripts for the force constants", "known_error": "In our test of r²SCAN+rVV10 near 300 K on 14 crystals of layers or chains, and none of molecules, it was typically a factor of 1.4 from the measured value, and mostly too high. None of those was a metal or a magnet, or held hydrogen."}, "notes": ["The conductivity is a mean over directions, for the perfect lattice as it is at 0 K, whether or not that survives to this temperature.", "The force constants were fitted to the forces in 28 randomly displaced supercells, with Born charges found by perturbation theory with PBEsol+U, on the crystal as relaxed in that, with a U of 3.9 eV on Mn.", "Across weak bonds the value is the least sure: in three layered crystals, other random supercells moved it by 11 to 24%, and the ratio of the best direction to the worst by up to 37%.", "The strongest bonds set the cubic forces' share, which says little of a loosely held atom.", "The carriers' medians are weighted by the heat that each mode carries, and that of the free path needn't be the product of the other two. These medians follow whichever modes still carry the heat, so more scattering can raise them.", "The carriers' speed along a direction is only its part that way, and the figures that name no direction are of the mean.", "Branches are counted from the lowest at each wavevector.", "The phonons' mesh has 2,023 wavevectors, and a listed mode's share of the heat is that of all its equivalent wavevectors together. The modes nearest Γ also stand for the longer waves that the mesh misses, so their shares, and those of the lowest frequencies, depend on the mesh. The four-phonon rates are sampled at random, so the lifetime and share of a mode that is scattered mostly that way can be far off.", "Tunnelling between branches is in the conductivity, and is left out of the shares of the heat and of the medians.", "The heat capacity and the diffusivity too are the vibrations' alone.", "Wavevectors q are in the reciprocal axes of the conventional cell.", "The remaining notes are on the crystal's structure and ground state.", "Without a U, the gap in r²SCAN+rVV10 of a compound with moments on an open d shell can be several times too narrow.", "r²SCAN+rVV10 can choose the wrong magnetic order, or give one to a crystal that really has none."], "caution": "The crystal's structure or ground state is in some doubt; see the notes after the results.", "values": {"conductivity_W_per_m_K": 1.7, "conductivity_by_axis_W_per_m_K": {"a": 2.3, "b": 2.3, "c": 0.58}, "isotopically_pure_conductivity_W_per_m_K": 1.7, "conductivity_in_100_nm_grains_W_per_m_K": 1.4, "conductivity_by_axis_within_one_100_nm_grain_W_per_m_K": {"a": 1.9, "b": 1.9, "c": 0.47}, "frequency_below_which_heat_is_carried_in_100_nm_grains_cm-1": {"50%": 48, "90%": 159}, "percent_of_heat_by_the_lowest_three_branches_in_100_nm_grains": 62, "lattice_thermal_diffusivity_mm2_per_s": 1.1, "isochoric_heat_capacity_MJ_per_m3_K": 1.55, "heat_carriers": {"median_free_path_nm": 16, "median_speed_km_per_s": 1.7, "median_lifetime_ps": 8.1, "percent_of_heat_capacity_that_carries_half_the_heat": 2.3}, "heat_carriers_along_the_best_direction": {"median_speed_km_per_s": 1.3, "median_lifetime_ps": 7.9, "percent_of_heat_capacity_that_carries_half_the_heat": 1.6}, "heat_carriers_along_the_worst_direction": {"median_speed_km_per_s": 0.89, "median_lifetime_ps": 9.5, "percent_of_heat_capacity_that_carries_half_the_heat": 0.78}, "frequency_below_which_heat_is_carried_cm-1": {"50%": 42, "90%": 153}, "percent_of_heat_by_frequency_cm-1": {"0 to 20": 12, "20 to 40": 33, "40 to 60": 23, "60 to 80": 9, "80 to 100": 2, "100 to 120": 4, "120 to 140": 3, "140 to 160": 6, "160 to 180": 4, "over 180": 4}, "percent_of_heat_by_branch": {"1": 26, "2": 20, "3": 22, "4": 2, "5": 5, "6": 3, "7 to 18": 22}, "modes_that_carry_the_most_heat": [{"branch": 3, "at": "q = (1/17, 0, 0)", "equivalent_wavevectors": 4, "frequency_cm-1": 18, "speed_km_per_s": 3.9, "lifetime_ps": 46, "percent_of_heat": 3.7}, {"branch": 2, "at": "q = (1/17, 0, 0)", "equivalent_wavevectors": 4, "frequency_cm-1": 12, "speed_km_per_s": 2.6, "lifetime_ps": 56, "percent_of_heat": 2.0}, {"branch": 3, "at": "q = (1/17, 1/17, 0)", "equivalent_wavevectors": 4, "frequency_cm-1": 25, "speed_km_per_s": 3.7, "lifetime_ps": 27, "percent_of_heat": 1.8}, {"branch": 3, "at": "q = (1/17, 0, 1/7)", "equivalent_wavevectors": 8, "frequency_cm-1": 23, "speed_km_per_s": 3.5, "lifetime_ps": 13, "percent_of_heat": 1.7}, {"branch": 3, "at": "q = (2/17, 1/17, 0)", "equivalent_wavevectors": 8, "frequency_cm-1": 39, "speed_km_per_s": 3.3, "lifetime_ps": 18, "percent_of_heat": 1.6}, {"branch": 2, "at": "q = (2/17, 1/17, 1/7)", "equivalent_wavevectors": 16, "frequency_cm-1": 29, "speed_km_per_s": 2.2, "lifetime_ps": 21, "percent_of_heat": 1.6}, {"branch": 3, "at": "q = (1/17, 1/17, 1/7)", "equivalent_wavevectors": 8, "frequency_cm-1": 29, "speed_km_per_s": 3.4, "lifetime_ps": 14, "percent_of_heat": 1.5}, {"branch": 3, "at": "q = (2/17, 1/17, 1/7)", "equivalent_wavevectors": 16, "frequency_cm-1": 41, "speed_km_per_s": 3.1, "lifetime_ps": 9.0, "percent_of_heat": 1.4}], "heat_capacity_weighted_anharmonic_linewidth_percent_of_frequency": 2.7, "cubic_forces_at_classical_thermal_displacements_percent_of_harmonic": 29, "four_phonon_percent_of_heat_carrying_phonons_scattering": 18, "tunnelling_percent_of_conductivity": 4}, "structure": {"origin_choice": 2, "cell": {"a": 4.223, "c": 8.854}, "sites": [["Cs", "2c", 0.25, 0.25, 0.3483], ["Mn", "2a", 0.75, 0.25, 0], ["P", "2c", 0.25, 0.25, 0.8519]], "relaxed_in": "r²SCAN+rVV10", "starting_structure": "a calculated one from the Materials Project"}, "ground_state": {"method": "r²SCAN+rVV10", "program": "dft", "energy_above_hull_meV_per_atom": 0, "magnetic_order": "antiferromagnetic"}, "notes_on_the_results": {"notes": ["The forces are those of the antiferromagnetic state that was calculated, at 0 K. Its spins then have less symmetry than the crystal, so the fit averages the force constants over their domains, and misses the harmonic forces by 0.7%. Heat that the spins carry is left out, and so is their scattering of phonons. That scattering would lower the lattice's part, above all where the spins are disordered. In our test at 300 K, MnF₂, MnO and MnTe, and NiO and Fe₂O₃ with a U, came out at 0.7 to 1.4 times their measured conductivities, but Cr₂O₃ at 3.4 times.", "The conductivity would be 31% higher without four-phonon scattering, and 6% lower in the relaxation-time approximation.", "Our own correction for the longest sound waves, which phono3py's mesh samples poorly, gives 6% of the conductivity.", "The grains' walls are taken to scatter every phonon. The conductivity in grains includes 0.06 W/(m K) of tunnelling, which was calculated again with the walls' scattering added to the modes' widths. The values by axis within one grain include tunnelling.", "Tunnelling isn't calculated again for the mean values without four-phonon scattering and with one isotope of each element, but is held at 0.06 W/(m K).", "By the fitted force constants, the lowest optical mode at Γ is 63 cm⁻¹, moving the atoms mostly perpendicular to c, with 99% of its kinetic energy on Cs; and the lowest mode of the waves that double the cell, at Z, is 29 cm⁻¹, moving the atoms mostly perpendicular to c, with 53% of its kinetic energy on Cs, 31% on Mn and 16% on P. Under 40 cm⁻¹ the fit can be off by tens of cm⁻¹, and can hide a weak instability. A mode can be low because its atoms are heavy, so these shares needn't show which atom is held most loosely.", "A separate calculation of its harmonic spectrum, by frozen waves, found no imaginary mode at its own wavevectors.", "The remaining notes are on the crystal's structure and ground state.", "The crystal's relaxation moved far from the starting structure."]}, "run_times": {"this_property": ["Drawing of randomly displaced supercells: 2 s on 4 vCPUs (AMD EPYC).", "r²SCAN+rVV10 single point, 32 runs (spin-polarised): from 36 s (72 atoms, 6 k-points) to 3.0 min (120 atoms, 9 k-points) on 16 vCPUs, summing to 41 min.", "PBEsol+U single point (24 atoms, 32 k-points, spin-polarised): 16 s on 4 vCPUs (AMD EPYC).", "PBEsol+U single point (24 atoms, 72 k-points, spin-polarised): 11 s on 16 vCPUs (AMD EPYC).", "PBEsol+U relaxation (24 atoms, 32 k-points, spin-polarised, 5 steps): 17 s on 16 vCPUs (AMD EPYC).", "PBEsol+U single point with band energies, 2 runs (24 atoms, 72 k-points, spin-polarised): 14 s (bands at 6 k-points) and 27 s (bands at 34 k-points) on 16 vCPUs (AMD EPYC).", "PBEsol+U DFPT permittivity and Born charges with their ground state (24 atoms, 49 k-points, further k-points of its own for the field's response, spin-polarised): 1.7 min on 16 vCPUs (AMD EPYC).", "phono3py and FourPhonon, phonon Boltzmann transport with three-phonon scattering and randomly sampled four-phonon processes, after a fit of force constants to given forces (6 atoms, 2,023 three-phonon q-points): 3.7 min on 16 vCPUs (AMD EPYC).", "Together these used 13 vCPU-hours."]}}